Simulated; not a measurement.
{"formula": "RhP2", "space_group": "P2_1/c", "property": "Bader charges", "method": {"name": "r²SCAN, with Bader's analysis of the density", "program": "our DFT code", "known_error": "In our tests on over 100 crystals, our DFT code's and VASP's mean charges of an element differed by 0.01 e in the median, and by about 0.3 e at most, in perchlorates, where our DFT code's match a calculation with all the electrons."}, "notes": ["Sites are numbered by element in the order of the structure's list, and are given only where an element's atoms differ by 0.05 e or more.", "A Bader charge is not an oxidation state: in a salt it's usually smaller, and in an alloy it also counts how the atoms share the space.", "Our own script averages the atoms' charges, and gives any maximum of the density on a bond between two like atoms of a non-metal or metalloid to those atoms."], "caution": "The crystal's structure or ground state is in some doubt; see the notes after the results.", "structure": {"cell": {"a": 5.766, "b": 5.81, "c": 5.858, "beta": 112.47}, "sites": [["Rh", "4e", 0.2278, 0.0016, 0.2105], ["P", "4e", 0.1656, 0.1226, 0.8131], ["P", "4e", 0.3398, 0.6199, 0.1335]], "relaxed_in": "r²SCAN", "starting_structure": "a calculated one from the Materials Project"}, "values": {"mean_charges_e": {"Rh": 0.01, "P": 0.0}, "charges_of_unlike_sites_e": {"P1": 0.02, "P2": -0.03}, "mean_basin_volumes_Å3": {"Rh": 14.7, "P": 15.3}}, "ground_state": {"method": "r²SCAN", "program": "our DFT code", "energy_above_hull_meV_per_atom": 0, "magnetic_order": "none"}, "notes_on_the_results": {"notes": ["The remaining notes are on the crystal's structure and ground state.", "In r²SCAN, a gap as narrow as this crystal's is often half the real one, or less."]}, "run_times": {"this_property": ["Our DFT code, r²SCAN single point with Bader charges (12 atoms, 252 k-points): 21 s on 4 vCPUs (AMD EPYC)."]}}